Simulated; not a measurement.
{"formula": "Hf0.857W0.143Se2", "space_group": "P-3m1", "property": "random alloy", "of": {"alloy": "Hf1-xWxSe2", "x": 0.143}, "method": {"name": "r²SCAN+rVV10 on a special quasirandom cell of 63 atoms, at 0 K and without the entropy of mixing", "program": "The DFT code, and icet 4.0 for the arrangement", "known_error": "We have no test on such alloys, and in our tests on eight alloys of two metals, the mixing energy missed the measured or fitted one by 17 meV per atom on average, and by 48 in Cu–Au."}, "notes": ["In our tests two codes' mixing energies differed by up to 1.3 meV per atom, which here would be 0.03 eV in the interaction parameter.", "In our tests on metals, r²SCAN made strong magnets' moments 14% too large on average, and gave moments to many that have no magnetic order, which can also shift a mixing energy.", "Without a U, r²SCAN's gap in a compound with moments on an open d shell can be several times too narrow, or missing.", "Spin–orbit coupling is left out, though it is strong on W, and can change or remove the moments, and with them the order and any gap.", "The cell holds only 3 W atoms, so it is a rough stand-in for a random alloy.", "The distances are means over each shared site's 6 nearest atoms.", "The formation energy is relative to hcp Hf, bcc W and trigonal Se."], "caution": "Some of these results are doubtful; see the notes after them.", "values": {"mixing_energy_meV_per_atom": 24.1, "interaction_parameter_eV_per_shared_site": 0.591, "formation_energy_eV_per_atom": -1.347, "net_spin_moment_μB_per_atom": 0.03, "mean_sizes_of_spin_moments_in_atomic_spheres_μB": {"W": 0.45}, "density_g_per_cm3": 7.57, "volume_Å3_per_atom": 24.64, "volume_above_vegards_law_percent": 0.3, "mean_nearest_neighbour_distances_Å": {"Hf–Se": 2.66, "W–Se": 2.61}}, "structure": {"cell": {"a": 3.704, "c": 6.223}, "sites": [[{"Hf": 0.857, "W": 0.143}, "1a", 0, 0, 0], ["Se", "2d", "1/3", "2/3", 0.2522]], "relaxed_in": "r²SCAN+rVV10", "starting_structure": "one between the relaxed HfSe2 and WSe2, both begun in the structure of HfSe2, which is a calculated one from the Materials Project"}, "ground_state": {"method": "r²SCAN+rVV10", "program": "dft", "energy_above_hull_meV_per_atom": 65}, "notes_on_the_results": {"notes": ["The cell has no gap in r²SCAN+rVV10, so HSE06 wasn't run.", "By a learned potential, WSe2 would distort in this structure and gain 141 meV per atom. Its energy and volume leave that out, while the alloy's cell was free to distort, so the mixing energy may be too low, and the departure from Vegard's law may be the distortion's.", "Among measured and predicted phases the hull is of HfSe2 (P-3m1) and WSe2 (P6_3/mmc), and lies 41 meV per atom below the end members in this structure, from which the mixing energy is taken.", "The mixing energy takes the end members on the cell's own k-points, and would be 24.0 meV per atom with them on their usual meshes. In our tests on small cells of metals, the k-points left errors of up to 4 meV per atom in the mixing energy.", "Neither end member was found to have moments, and the cell was started with parallel spins on W. Another cell, which was started without spin, gave a mixing energy of 26.4 meV per atom, at x = 0.143. No other start was tried, so a lower state may exist.", "One atom has most of the cell's spin, so the net moment is an isolated impurity's, and tells of no order.", "Two W atoms in the cell lie only 2.87 Å apart, against 3.60 for the nearest two of Hf, so its values may be those of bonded pairs.", "The structure is the supercell's average, in HfSe2's symmetry, and the atoms lie up to 0.42 Å from its sites. A learned potential took the relaxation's first steps, and DFT finished it."]}, "run_times": {"this_property": ["r²SCAN+rVV10 single point, 3 runs (3 atoms): from 4 s (196 k-points) to 5 s (600 k-points) on 4 vCPUs, summing to 14 s.", "r²SCAN+rVV10 relaxation, 2 runs (3 atoms): 11 s (288 k-points, 7 steps) and 17 s (600 k-points, 3 steps) on 4 vCPUs (Intel Xeon).", "r²SCAN+rVV10 single point with band energies, 3 runs (3 atoms, 320 k-points): from 6 s (bands at 30 k-points) to 12 s (bands at 207 k-points) on 4 vCPUs, summing to 26 s.", "r²SCAN+rVV10+SOC single point with band energies (3 atoms, 196 k-points, bands at 10 k-points): 5 s on 4 vCPUs (AMD EPYC).", "r²SCAN+rVV10+SOC single point with band energies (3 atoms, 196 k-points, with a search for the band edges over many further k-points): 3 s on 16 vCPUs (AMD EPYC).", "The learned potential PET-MAD, first guess at the structure, which DFT may not use (3 atoms): 11 s on 4 vCPUs (AMD EPYC).", "r²SCAN+rVV10 single point, 9 runs: from 6 s (3 atoms, 196 k-points, spin-polarised) to 34 s (3 atoms, 1,680 k-points) on 4 vCPUs (AMD EPYC), summing to 1.8 min.", "r²SCAN+rVV10 single point, 3 runs: from 7 s (6 atoms, 288 k-points, spin-polarised, light settings) to 9.8 min (63 atoms, 80 k-points) on 16 vCPUs, summing to 10 min.", "r²SCAN+rVV10 single point (63 atoms, 80 k-points, spin-polarised): 15 min on 32 vCPUs (AMD EPYC).", "r²SCAN+rVV10 relaxation, 3 runs (3 atoms): from 8 s (243 k-points, 5 steps) to 14 s (726 k-points, 7 steps) on 4 vCPUs (AMD EPYC), summing to 30 s.", "r²SCAN+rVV10 relaxation, 2 runs: 14 s (3 atoms, 4,000 k-points, 6 steps) and 8.4 min (63 atoms, 36 k-points, 7 steps) on 16 vCPUs (AMD EPYC).", "r²SCAN+rVV10 relaxation (63 atoms, 36 k-points, spin-polarised, 7 steps): 10 min on 32 vCPUs (AMD EPYC).", "r²SCAN+rVV10 single point with band energies (3 atoms, 864 k-points, bands at 406 k-points): 8 s on 4 vCPUs (AMD EPYC).", "r²SCAN+rVV10 single point with band energies, 5 runs (63 atoms, 80 k-points, spin-polarised): from 17 min (bands at 30 k-points) to 27 min (bands at 145 k-points) on 32 vCPUs (AMD EPYC), summing to 1.9 h.", "The learned potential PET-OMat, relaxations of the shaken end members, with the choice of their supercell (63 atoms): 2.7 min on 4 vCPUs (AMD EPYC).", "icet and the learned potential PET-OMat, search for a special quasirandom structure, and its relaxation to start DFT from (63 atoms): 1.8 min on 4 vCPUs (AMD EPYC).", "r²SCAN+rVV10 relaxation, unconverged (63 atoms, 36 k-points, 6 steps): 9.1 min on 16 vCPUs (AMD EPYC).", "Together these used 81 vCPU-hours.", "Of these, the runs added for a random alloy's supercell (methods run: r²SCAN+rVV10, a learned potential) used 81 vCPU-hours.", "A calculation may also rest on runs that weren't added for it.", "Its runs, timed or not, include those on its pure end members."]}}